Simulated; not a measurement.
{"formula": "Cr2Al3", "space_group": "P4_132", "property": "plasma frequency and Fermi velocity", "method": {"name": "r²SCAN", "program": "The DFT code and BoltzTraP2 26.3.1", "known_error": "In our tests on 28 metals, its plasma frequencies missed the measured ones by 13% in the median and were mostly too high, most of all in the magnets Fe and FeSn, at 1.7 and 2.6 times the measured."}, "notes": ["BoltzTraP2 interpolated the bands from 295 irreducible k-points. The sums over the Fermi surface are at 300 K, without spin–orbit coupling. The plasma frequency is Drude's, unscreened. All electrons are taken to have one mean free path λ, which isn't calculated. Correlations that make electrons heavier are left out.", "These are the figures of the magnetic order that is given, and can change much with that order.", "The remaining notes are on the crystal's structure and ground state.", "r²SCAN puts the magnetic metals Cr, Fe and Co too low in energy beside many of their compounds, so one that has been made can seem unstable, most of all where that element is among its competing phases.", "r²SCAN can give a metal moments that are too large, or that the real one lacks, and can choose the wrong order."], "structure": {"cell": {"a": 6.62}, "sites": [["Cr", "8c", 0.0689, 0.0689, 0.0689], ["Al", "12d", 0.125, 0.2046, 0.4546]], "relaxed_in": "r²SCAN", "starting_structure": "a guess, made by putting other elements into another crystal's structure, and relaxing or resizing it with learned potentials"}, "values": {"plasma_frequency_eV": 2.05, "rms_fermi_velocity_1e5_m_per_s": 2.7, "resistivity_times_mean_free_path_1e-16_ohm_m2": 34.6}, "ground_state": {"method": "r²SCAN", "program": "dft", "energy_above_hull_meV_per_atom": 91, "magnetic_order": "antiferromagnetic"}, "notes_on_the_results": {"notes": ["On their own k-mesh, these sums have 0.32 states per eV and atom at the Fermi level."]}, "run_times": {"this_property": ["r²SCAN single point with band energies, 7 runs (20 atoms, 500 k-points, spin-polarised): from 21 s (bands at 23 k-points) to 2.1 min (bands at 320 k-points) on 16 vCPUs (AMD EPYC), summing to 7.8 min.", "BoltzTraP2, band interpolation and Boltzmann transport, 4 runs (20 atoms, 12 bands): from 2 s (23 irreducible k-points) to 6 s (295 irreducible k-points) on 4 vCPUs (AMD EPYC), summing to 13 s.", "Together these used 2.1 vCPU-hours."]}}